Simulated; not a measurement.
{"formula": "YBiSe3", "space_group": "R3m", "property": "band gap under pressure", "method": {"name": "r²SCAN+rVV10, from cells of slightly less and more volume with the shape and atoms relaxed, at 0 K", "program": "dft", "known_error": "In our tests of r²SCAN on nine mostly stiff crystals without moments, the gap's dE/d ln V was on average 1.0 eV from the measured one and its dE/dP 7 meV per GPa, though a soft crystal's error per GPa can be many times that."}, "notes": ["Its molecules, chains or layers are only weakly bound to one another, so the modulus, and any slope per GPa, is rough.", "The remaining notes are on the crystal's structure and ground state.", "Without spin–orbit coupling, the gap in r²SCAN+rVV10 of a compound of Pb, Bi or Po can be far wider than the real one, as it is in PbTe and Bi₂Te₃.", "With spin–orbit coupling a gap in r²SCAN+rVV10 is usually too narrow, so it needn't be nearer the real one than the gap without."], "caution": "Some of these results are doubtful; see the notes after them.", "values": {"gap_slope_with_pressure_meV_per_GPa": -86.6, "gap_slope_with_log_volume_eV": 2.81, "least_direct_gap_slope_with_log_volume_eV": 2.81, "hydrostatic_bulk_modulus_GPa": 32.4}, "structure": {"cell": {"a": 4.126, "c": 29.047}, "sites": [["Y", "3a", 0, 0, 0], ["Bi", "3a", 0, 0, 0.201], ["Se", "3a", 0, 0, 0.3815], ["Se", "3a", 0, 0, 0.6048], ["Se", "3a", 0, 0, 0.8151]], "relaxed_in": "r²SCAN+rVV10", "starting_structure": "a calculated one, made by putting other elements into a structure from the Materials Project or the Crystallography Open Database and relaxing it with the learned potential PET-OMat"}, "ground_state": {"method": "r²SCAN+rVV10", "program": "dft", "energy_above_hull_meV_per_atom": 36, "band_gap_eV": 1.35, "band_gap_with_spin_orbit_eV": 0.57, "magnetic_order": "none"}, "notes_on_the_results": {"notes": ["With 2% less and more volume (steps of 0.02 in ln V), and the shape and atoms relaxed, the pressure changes by +0.72 and −0.57 GPa, which is a bulk modulus of 32.4 GPa. Each 1% of volume changes a by 0.21% and c by 0.59%.", "The r²SCAN+rVV10 gap changes by −57 meV when squeezed and by +55 meV when stretched, so dE/d ln V is 2.81 eV and dE/dP is −86.6 meV per GPa.", "The gap stays direct, so the least direct gap has nearly the same slope.", "Spin–orbit coupling more than halves the gap in r²SCAN+rVV10, so these values, which leave it out, may be far off."]}, "run_times": {"this_property": ["r²SCAN+rVV10 relaxation in a fixed cell, 7 runs (5 atoms, 338 k-points): from 7 s (1 step) to 37 s (5 steps) on 16 vCPUs, summing to 2.2 min.", "r²SCAN+rVV10 single point with band energies, 3 runs (5 atoms, 100 k-points): from 11 s (bands at 30 k-points) to 16 s (bands at 34 k-points) on 4 vCPUs (AMD EPYC), summing to 41 s.", "Together these used 38 vCPU-minutes."]}}